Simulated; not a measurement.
{"formula": "MgO", "space_group": "Fm-3m", "property": "the optical frequencies, with the atoms that move in each", "method": {"name": "lattice dynamics at Γ, starting from the crystal as relaxed in r²SCAN+D4", "program": "our DFT code", "run_in": "r²SCAN+D4", "as_run": ["Our DFT code calculated the vibrations at Γ from displacements in r²SCAN+D4, for the relaxed crystal."], "in_general": "The harmonic frequencies at the zone centre of the primitive cell are calculated in the ground state's own method and magnetic order, for a metal or an insulator. They leave out the longitudinal shift, anharmonicity and the rest of the zone, so they can't show that a crystal is stable. Against 15 or more crystals' measurements, r²SCAN's and HSE06's highest frequency was typically 2 or 3% off, more if soft. Our DFT code gives the force constants, or VASP the forces on displaced atoms, from which our own scripts take them. The scripts impose the crystal's symmetry and the acoustic sum rule, and find the modes."}, "notes": ["Our DFT code calculated the vibrations at Γ from displacements in r²SCAN+D4, for the relaxed crystal."], "structure": {"cell": {"a": 4.194}, "sites": [["Mg", "4a", 0, 0, 0], ["O", "4b", 0.5, 0.5, 0.5]], "relaxed_in": "r²SCAN+D4", "starting_structure": "a measured one from the Crystallography Open Database"}, "values": {"lowest_optical_vibration_at_Γ_in_cm⁻¹": 405, "highest_vibration_at_Γ_without_the_longitudinal_shift_in_cm⁻¹": 405}, "notes_on_the_results": {"notes": ["Optical vibrations at Γ in cm⁻¹: 405 (×3). Its kinetic energy is 60% O and 40% Mg. In a polar crystal these are the transverse frequencies.", "Each element's frequency in cm⁻¹, if one of its atoms moved in every primitive cell, all in step, with the other atoms held, as a root mean square over sites and directions: Mg 255 and O 314. That leaves out the forces between an atom and its own copies, the nearest 3.0 Å away, so an atom that moved alone could be far faster. The root mean square of all the frequencies at Γ, with the three acoustic ones as zero, is 286 cm⁻¹."]}, "run_times": {"this_calculation": ["Our DFT code, r²SCAN+D4 finite-difference Γ-point phonons with their ground state (2 atoms, 8×8×8 k-mesh): 5 s on 4 vCPUs (Intel Xeon)."]}}